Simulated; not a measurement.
{"formula": "HgCr2Se4", "space_group": "Fd-3m", "property": "sound speeds, the Debye temperature, and rough estimates of the thermal conductivity", "method": {"name": "Christoffel's equation for sound, starting from the crystal as relaxed in BLYP", "program": "dft", "run_in": "BLYP", "by_quantity": ["Debye temperature, longitudinal speed of sound, transverse speed of sound: BLYP, from the elastic constants"], "in_general": "The elastic constants, from strained cells in the ground state's own method, give the speeds and the Debye temperature. Cahill's model gives the conductivity of a glass, and Slack's formula a rough one for the crystal, with no scattering calculated and the anharmonicity guessed from Poisson's ratio. In our test on 51 measured crystals, with r²SCAN's elastic constants, Slack's was typically off by a factor of 2.6, either way. The ground state's own program gives the stresses. Our own scripts fit the elastic constants to them, and apply the published formulas.", "caveats": ["The ground state's runs didn't search the filling of the open d or f shell, so a state of lower energy, perhaps with a gap, may have been missed."]}, "values": {"longitudinal_sound_speed_of_a_polycrystal_in_km/s": 3.79, "shear_sound_speed_of_a_polycrystal_in_km/s": 1.99, "Debye_mean_of_the_sound_speeds_in_km/s": 2.21, "highest_sound_speed_in_any_direction_in_km/s": 3.98, "lowest_sound_speed_in_any_direction_in_km/s": 1.65, "acoustic_impedance_of_a_polycrystal_in_MRayl": 22.7, "Debye_temperature_from_the_elastic_constants_in_K": 226, "least_lattice_thermal_conductivity_at_300_K_by_Cahill's_model_in_W/(m_K)": 0.49, "lattice_thermal_conductivity_at_300_K_by_Slack's_formula_in_W/(m_K)": null}, "structure": {"origin_choice": 2, "cell": {"a": 11.122}, "sites": [["Hg", "8a", 0.125, 0.125, 0.125], ["Cr", "16d", 0.5, 0.5, 0.5], ["Se", "32e", 0.2669, 0.2669, 0.2669]], "relaxed_in": "BLYP", "starting_structure": "a calculated one from the Materials Project"}, "notes_on_the_results": {"notes": ["Sound, from the elastic constants by the DFT code's BLYP: in a polycrystal 3.79 km/s lengthwise and 1.99 in shear, from a bulk modulus of 54.2 GPa, a shear modulus of 23.7 GPa and a density of 5.99 g/cm³. Its acoustic impedance is 22.7 MRayl.", "The three waves' speeds in km/s are 3.56, 2.26 and 2.26 along a. Over all directions they range from 1.65 to 3.98.", "Debye temperature: 226 K, from a mean speed of 2.21 km/s, which is over the single crystal's directions and weights the slowest waves most.", "Cahill's model gives 0.49 W/(m K) at 300 K for the conductivity that its lattice would have as a glass, which is roughly the least that it could have.", "In BLYP it is a metal, whose electrons carry and scatter heat, so Slack's estimate is left out."]}, "run_times": {"this_calculation": ["BLYP relaxation in a fixed cell for the elastic constants, 3 runs (14 atoms, 9×9×9 k-mesh, spin-polarised): from 16 s (1 step) to 2.6 min (4 steps) on 16 vCPUs (AMD EPYC), summing to 5.0 min."]}}